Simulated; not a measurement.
{"formula": "Rh5SnGe", "space_group": "P4/mmm", "property": "Mössbauer parameters", "of": {"nucleus": "119Sn"}, "method": {"name": "r²SCAN", "program": "dft", "known_error": "In our tests its isomer shifts missed 27 measured ones by 0.12 mm/s on average, and its splittings were typically a quarter off, and too large for tin(II)."}, "notes": ["The parameters are for atoms at rest. Velocities are for the γ ray of 23.87 keV. The splitting has the sign of eQVzz, for the excited level's tabulated quadrupole moment Q of −132 mb (Stone, IAEA, INDC(NDS)-0833, 2021).", "The isomer shift is against CaSnO₃ or SnO₂, from the density at the nucleus by a straight line that is fitted to the measured shifts of 27 sites. How well it ranks similar crystals hasn't been tested.", "Spin–orbit coupling is left out, which can move the gradients at and beside Sn. In our tests it moved some heavy elements' by next to nothing, and Bi's in Bi₂Se₃ by over half."], "structure": {"cell": {"a": 4.083, "c": 6.428}, "sites": [["Rh", "1a", 0, 0, 0], ["Rh", "4i", 0, 0.5, 0.2816], ["Sn", "1c", 0.5, 0.5, 0], ["Ge", "1b", 0, 0, 0.5]], "relaxed_in": "r²SCAN", "starting_structure": "a calculated one from the Open Quantum Materials Database"}, "values": {"sites": {"Sn": {"isomer_shift_mm_per_s": 1.3, "quadrupole_splitting_mm_per_s": 0.2, "Vzz_1e21_V_per_m2": -2.45, "asymmetry": 0, "Vzz_axis": "along c"}}}, "ground_state": {"method": "r²SCAN", "program": "dft", "energy_above_hull_meV_per_atom": 94, "magnetic_order": "none"}, "notes_on_the_results": {"notes": ["By Löwdin's projections, Sn's valence shell holds 1.30 s and 2.67 p electrons, of which the p orbital along the axis of Vzz holds 0.90 electrons, and the two across it 0.88 each on average. These counts move charge from anions to cations, so they compare only between sites with like neighbours, and to about 0.03 electron. In our tests an imbalance of under 0.2 electron followed the gradient poorly. In a few test crystals an s electron was worth about +3.6 mm/s of shift, and a p electron −0.4."]}, "run_times": {"this_property": ["r²SCAN single point with electric field gradients (7 atoms, 3,528 k-points): 21 s on 16 vCPUs (Intel Xeon).", "r²SCAN single point with electric field gradients (7 atoms, 1,690 k-points): 21 s on 4 vCPUs (AMD EPYC).", "r²SCAN single point (7 atoms, 810 k-points): 14 s on 4 vCPUs (AMD EPYC).", "Together these used 7.9 vCPU-minutes."]}}